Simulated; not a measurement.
{"formula": "BaAg6Se4", "space_group": "I4/mmm", "property": "dielectric response", "method": {"name": "r²SCAN perturbation theory, at 0 K", "program": "dft", "known_error": "In our tests against measurements, in r²SCAN, electronic permittivities were typically 5% off (81 crystals)."}, "notes": ["HSE06, or a U, can also open a gap in a crystal that is really a metal, and an insulator's response then doesn't apply to it.", "The remaining notes are on the crystal's structure and ground state.", "r²SCAN puts Cu's and Ag's filled d levels too high, so such a compound's gap is typically 0.6 to 1.1 eV too narrow, and can close."], "caution": "Some of these results are doubtful; see the notes after them.", "structure": {"cell": {"a": 4.25, "c": 28.336}, "sites": [["Ag", "4d", 0, 0.5, 0.25], ["Ag", "8g", 0, 0.5, 0.124], ["Ba", "2a", 0, 0, 0], ["Se", "4e", 0, 0, 0.1874], ["Se", "4e", 0, 0, 0.4385]], "relaxed_in": "r²SCAN", "starting_structure": "a calculated one from the Alexandria database"}, "values": {"static_permittivity": null, "electronic_permittivity": null, "ionic_permittivity": null, "refractive_index": null, "principal_refractive_indices": null, "birefringence": null, "reflectance_below_the_gap": null, "electronic_polarisability_Å3_per_formula_unit": null, "static_permittivity_tensor": null, "electronic_permittivity_tensor": null, "born_charges_e": null, "infrared_active_frequencies_cm-1": null, "permittivity_that_each_adds": null, "other_optical_frequencies_cm-1": null, "highest_polar_longitudinal_frequency_cm-1": null}, "ground_state": {"method": "r²SCAN", "program": "dft", "energy_above_hull_meV_per_atom": 42, "magnetic_order": "none"}, "notes_on_the_results": {"notes": ["No permittivity is given. In r²SCAN the crystal has no gap, so it screens a steady field completely.", "The crystal has no gap in r²SCAN, and a separate run found one of 0.21 eV in HSE06."]}}